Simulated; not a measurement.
{"formula": "Cs2MoC2O4S5", "space_group": "Pna2_1", "property": "electric field gradients and quadrupole couplings", "method": {"name": "r²SCAN", "program": "dft", "known_error": "In our tests on 74 crystals, 83 quadrupole couplings of various elements lay typically 10% from the measured ones, and within 25% four times in five, though small ones can be far off."}, "notes": ["The gradients are for atoms at rest. Vzz is the tensor's principal value of largest size. A coupling is the size of eQVzz/h, for the isotope's tabulated quadrupole moment Q (Stone, IAEA, INDC(NDS)-0833, 2021). A site's number counts its element's sites in the structure's order.", "The remaining notes are on the crystal's structure and ground state.", "The gap in r²SCAN is typically 20 to 30% too narrow, by our tests."], "caution": "Some of these results are doubtful; see the notes after them.", "structure": {"cell": {"a": 11.925, "b": 11.595, "c": 9.294}, "sites": [["Cs", "4a", 0.0339, 0.208, 0], ["Cs", "4a", 0.1752, 0.4807, 0.3583], ["Mo", "4a", 0.1648, 0.1004, 0.4741], ["C", "4a", 0.1213, 0.5912, 0.745], ["C", "4a", 0.2119, 0.6789, 0.6956], ["O", "4a", 0.038, 0.5758, 0.6698], ["O", "4a", 0.156, 0.9941, 0.5979], ["O", "4a", 0.2096, 0.7091, 0.5683], ["O", "4a", 0.2187, 0.2133, 0.2906], ["S", "4a", 0.0167, 0.9025, 0.8675], ["S", "4a", 0.1002, 0.2637, 0.6062], ["S", "4a", 0.0961, 0.9888, 0.2693], ["S", "4a", 0.1459, 0.5203, 0.9045], ["S", "4a", 0.2287, 0.7396, 0.1146]], "relaxed_in": "r²SCAN", "starting_structure": "a calculated one from the Open Quantum Materials Database"}, "values": {"sites": {"Cs1": {"Vzz_1e21_V_per_m2": 4.78, "asymmetry": 0.75, "isotope": "133Cs", "quadrupole_coupling_size_MHz": 0.396, "highest_NQR_line_MHz": 0.08}, "Cs2": {"Vzz_1e21_V_per_m2": 2.95, "asymmetry": 0.16, "isotope": "133Cs", "quadrupole_coupling_size_MHz": 0.245, "highest_NQR_line_MHz": 0.052}, "Mo": {"Vzz_1e21_V_per_m2": 3.92, "asymmetry": 0.39, "isotope": "95Mo", "quadrupole_coupling_size_MHz": 2.08, "highest_NQR_line_MHz": 0.607}, "C1": {"Vzz_1e21_V_per_m2": 3.71, "asymmetry": 0.37}, "C2": {"Vzz_1e21_V_per_m2": 3.54, "asymmetry": 0.31}, "O1": {"Vzz_1e21_V_per_m2": -15.0, "asymmetry": 0.03, "Vzz_axis": "at 88° to its shortest bond (to C)", "isotope": "17O", "quadrupole_coupling_size_MHz": 9.27, "highest_NQR_line_MHz": 2.78}, "O2": {"Vzz_1e21_V_per_m2": -4.53, "asymmetry": 0.35, "Vzz_axis": "at 21° to its shortest bond (to Mo)", "isotope": "17O", "quadrupole_coupling_size_MHz": 2.8, "highest_NQR_line_MHz": 0.822}, "O3": {"Vzz_1e21_V_per_m2": -14.3, "asymmetry": 0.18, "Vzz_axis": "at 90° to its shortest bond (to C)", "isotope": "17O", "quadrupole_coupling_size_MHz": 8.85, "highest_NQR_line_MHz": 2.64}, "O4": {"Vzz_1e21_V_per_m2": 10.2, "asymmetry": 1.0, "isotope": "17O", "quadrupole_coupling_size_MHz": 6.3, "highest_NQR_line_MHz": 1.67}, "S1": {"Vzz_1e21_V_per_m2": -21.3, "asymmetry": 0.9, "isotope": "33S", "quadrupole_coupling_size_MHz": 35.7, "highest_NQR_line_MHz": 20.1}, "S2": {"Vzz_1e21_V_per_m2": -22.2, "asymmetry": 0.89, "isotope": "33S", "quadrupole_coupling_size_MHz": 37.3, "highest_NQR_line_MHz": 21.0}, "S3": {"Vzz_1e21_V_per_m2": -23.5, "asymmetry": 0.88, "isotope": "33S", "quadrupole_coupling_size_MHz": 39.4, "highest_NQR_line_MHz": 22.1}, "S4": {"Vzz_1e21_V_per_m2": 12.7, "asymmetry": 0.31, "isotope": "33S", "quadrupole_coupling_size_MHz": 21.3, "highest_NQR_line_MHz": 10.8}, "S5": {"Vzz_1e21_V_per_m2": -23.0, "asymmetry": 0.91, "isotope": "33S", "quadrupole_coupling_size_MHz": 38.6, "highest_NQR_line_MHz": 21.8}}}, "ground_state": {"method": "r²SCAN", "program": "dft", "energy_above_hull_meV_per_atom": 110, "magnetic_order": "none"}, "notes_on_the_results": {"notes": ["By Löwdin's projections, O1's p orbital along the axis of Vzz holds 1.79 electrons, and the two across it 1.45 each on average; O3's p orbital along the axis of Vzz holds 1.80 electrons, and the two across it 1.47 each on average; O4's p orbital along the axis of Vzz holds 1.45 electrons, and the two across it 1.69 each on average. These counts move charge from anions to cations, so they compare only between sites with like neighbours, and to about 0.03 electron. In our tests such counts followed large changes of a gradient, but not always those of about 10%.", "Where the asymmetry is near 1, Vzz's sign and axis say little."]}, "run_times": {"this_property": ["r²SCAN single point with electric field gradients (56 atoms, 36 k-points): 56 s on 16 vCPUs (AMD EPYC).", "r²SCAN single point (56 atoms, 36 k-points): 2.5 min on 16 vCPUs (Intel Xeon).", "Together these used 55 vCPU-minutes."]}}